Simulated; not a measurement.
{"fragment": "CO", "formula": "CO", "covered_by": "N*, 4 in the cell, or 3.9 a nm²", "face": "Ru(0001)", "about": "Part of a network of reactions for the thermal atomic layer deposition of Ru on itself. The slab was cut from the crystal at rev-vdW-DF2's lattice (a = 2.711, c = 4.276 Å), and is 6.4 Å thick, with its lowest 50% of atoms held. In rev-vdW-DF2's tests of this slab with Cl, CO and an adatom, a finer k-mesh than the energies' moved an energy of adsorption by up to 0.01 eV (0.5%), a wider cell (where the site was the same) by 0.01 eV (0.6%), and more held layers by 0.07 eV (3.3%), where the percentages are of those energies' mean size.", "method": "Plane-wave PAW DFT in our DFT code. rev-vdW-DF2 made the structures and vibrations, from starts that learned potentials proposed, and r²SCAN+rVV10, optB88-vdW and RPBE are single points on those structures. optB88-vdW is close kin to rev-vdW-DF2, so their agreement shows little. RPBE has no dispersion, so it binds large fragments too weakly, to the slab and to each other. A star marks what is adsorbed. Energies are electronic, with no zero-point energy unless they say so. PET-MAD ran with D3 dispersion. The slab is Ru64, with its lowest 32 atoms held, in a cell of 1.02 nm² by 22.5 Å, with a dipole correction. Its k-mesh is 2×2 shifted for structures and 3×3 shifted for energies, which are extrapolated from a Gaussian smearing of 0.2 eV. Each energy had a search for lower electronic states. rev-vdW-DF2's also tested for a magnet, and the other methods have spin only where it found one. In a bond or a structure the slab's atoms are marked (s) and the layer's (l), and z is from the slab's highest atom under the layer alone. Atoms count as bonded within 1.22 times the sum of their covalent radii plus 0.1 Å, and hollows of different stacking aren't told apart. Wavenumbers are with the slab held still, so by the reduced mass the stretch of a bond to one of its atoms is too low, by up to about half where that atom is much the lighter. The layer is held still too, so the stretch of a heavy atom's bond to one of its light atoms can be several times too low. The layer's copies are spectators, and whatever the equation names is added to them. Every structure has that same count, which stay whole on the slab but are arranged anew, and its energy is taken against the layer alone, as its own search arranged it, which needn't be the lowest way. What is added can squeeze the spectators into the rest of a small cell, which can cost more than on a wide face at this coverage. Only a metal atom that is added, bare or in a complex, may bond to spectators, and not if one of its ligands is their like. Any other bond to one counts as another species, and so as another step. Whether such a layer would form, or last at a process's temperature, isn't tested here.", "the_layer_alone_in_rev-vdW-DF2": {"copies_by_their_bonds": {"N to 3 Ru": 4}}, "known_errors": ["Against 9 binding energies of H, O and small molecules on Ru, Rh and Ir, derived from measurements, the mean absolute error was 0.33 eV (29% of the mean size) in rev-vdW-DF2, 0.49 (43%) in r²SCAN+rVV10, 0.33 (29%) in optB88-vdW and 0.29 (25%) in RPBE. In rev-vdW-DF2, all of them were too strong. RPBE's error is mostly that of NH₃ and two alkanes, which it binds too weakly or not at all. In rev-vdW-DF2, 7 differences between them of over 0.2 eV (0.61 on average) were 25% off, and 100% had the right sign. So rev-vdW-DF2 missed our pass mark (0.2 eV and 25%, with differences under 50% off and 85% right in sign). Trends between faces are barely tested. No measured case had a halogen, a precursor or a large ligand, or was on Mo or a compound.", "That check is of clean faces. Among spectators only two values were checked, water's binding among O on Ru and CO's barrier to burning among O on Rh (with 0.44 of a layer, against the measured 0.5), and the mean absolute error was 0.18 eV (20% of the mean size) in rev-vdW-DF2, 0.33 (37%) in r²SCAN+rVV10, 0.18 (21%) in optB88-vdW and 0.27 (30%) in RPBE. These are too few for a pass.", "A lower arrangement may exist. A fragment that is no step's reactant has seldom had such a start.", "Of 161 random states and tops on covered faces, a search twice as long from another seed found one lower by over 0.1 eV for 29 (18%), by 1.12 eV at most, and only a higher one for 25. It found one for 1 of the 2 that had none.", "In 14 random cases with no spin in the narrower cells, VASP's r²SCAN+rVV10 gave the saddles' heights over their two ends within 0.008 eV of this program's on average (1.0% of their mean size), and 0.04 eV at worst."], "search": "The learned potential PET-MAD relaxed 56 starts, and then 32 changes to the lowest. Some were set aside, as it left the surface (1 start). Another learned potential relaxed the lowest again. DFT relaxed 3 of the proposed structures.", "reaction": "CO(g) → CO*", "its_energy_eV": {"covered": {"rev-vdW-DF2": -1.88, "r²SCAN+rVV10": -2.05, "optB88-vdW": -1.83, "RPBE": -1.43, "range": "0.62 eV, 34% of their mean size (0.22 eV without RPBE)", "signs": "agree"}, "clean": {"rev-vdW-DF2": -2.03, "r²SCAN+rVV10": -2.22, "optB88-vdW": -1.99, "RPBE": -1.65}}, "rise_from_the_clean_face_eV": {"rev-vdW-DF2": 0.14, "r²SCAN+rVV10": 0.17, "optB88-vdW": 0.15, "RPBE": 0.22, "range": "0.08 eV, 47% of their mean size (0.03 eV without RPBE)", "signs": "agree"}, "in_rev-vdW-DF2": {"bonded": "C to 1 Ru", "bonded_on_the_clean_face": "C to 1 Ru", "bonds_to_the_slab_Å": {"C1–Ru(s)": [1.9]}, "own_bonds_Å": {"C1–O2": 1.15}, "bader_charge_e": -0.18, "bader_charges_e": {"C1": 0.9, "O2": -1.09}, "work_function_eV": {"the_layer_alone": 5.59, "with_it": 5.74}, "wavenumbers_cm-1": "55 59 403 411 414 1979", "to_the_nearest_spectators_Å": ["C1–N(l) 3.30", "C1–N(l) 3.33", "C1–N(l) 4.19"], "structure_Å": "C1 0.00 0.00 1.93; O2 0.00 -0.01 3.08; Ru(s) 0.00 0.02 0.02; N(l) -2.78 -1.53 1.03; N(l) -0.05 3.20 1.03; N(l) 1.30 -3.87 1.02"}, "run_times": ["a search for a fragment's layers with the learned potential PET-MAD (84 atoms): 798 s on 16 vCPUs (AMD EPYC).", "anneals by molecular dynamics, and relaxations with a learned potential, and not DFT (68 atoms): 113 s on one shared H100.", "relaxations with a learned potential, and not DFT, 2 runs (68 to 70 atoms): 1 to 2 s each on one shared H100.", "rev-vdW-DF2 relaxation of a slab in our DFT code, 8 runs (68 to 70 atoms): 31 to 256 s each on 16 vCPUs (AMD EPYC, Intel Xeon).", "rev-vdW-DF2 single point on a slab in our DFT code, with a search for lower electronic states, 3 runs (68 to 70 atoms): 22 to 616 s each on 16 vCPUs (AMD EPYC, Intel Xeon).", "a search for a fragment's poses with the learned potential PET-MAD (66 atoms): 100 s on 16 vCPUs (AMD EPYC).", "a search for a fragment's poses among spectators with the learned potential PET-MAD (70 atoms): 190 s on 16 vCPUs (Intel Xeon).", "r²SCAN+rVV10 single point on a slab in our DFT code, with a search for lower electronic states, 2 runs (68 to 70 atoms): 116 to 283 s each on 16 vCPUs (AMD EPYC, Intel Xeon).", "optB88-vdW single point on a slab in our DFT code, with a search for lower electronic states, 2 runs (68 to 70 atoms): 35 to 87 s each on 16 vCPUs (AMD EPYC).", "RPBE single point on a slab in our DFT code, with a search for lower electronic states, 2 runs (68 to 70 atoms): 26 to 74 s each on 16 vCPUs (AMD EPYC, Intel Xeon).", "rev-vdW-DF2 force constants of an adsorbate by finite differences in our DFT code (70 atoms): 189 s on 16 vCPUs (AMD EPYC)."]}